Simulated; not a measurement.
{"formula": "BaCuAgSn2", "space_group": "I-4m2", "property": "relaxed structure and formation energy", "method": {"name": "r²SCAN", "program": "dft", "known_error": "On alloys and other crystals with few anions or none in our tests, it missed measured formation enthalpies by 0.05 eV per atom and volumes by 1.5% on average. Its competing phases and elements may have used any of our builds. Put on one zero, their energies agreed within 0.13 meV per atom in nine of ten, but about one magnetic run in fifty ended in another state."}, "notes": ["A learned potential took the relaxation's first steps, and DFT finished it. No distortion of lower symmetry was looked for, except any that an order of spins or orbitals brings, so the crystal may be unstable against one.", "The values with spin–orbit coupling rest on a further run, with no atom moved. All the others leave it out.", "The hull is built from a list of measured and predicted phases of these elements, in the same method. Most of those were relaxed by a learned potential and then loosely by DFT, which in a few left the potential's cell as it was.", "In our tests the cohesive energies of 22 transition metals missed by 0.4 eV per atom on average, and a compound carries its elements' errors in proportion.", "The states at the Fermi level are averaged over about 0.1 eV.", "The formation energy is relative to bcc Ba, fcc Cu, fcc Ag and grey Sn.", "Our list of phases has no other structure of this formula, so none was compared.", "r²SCAN puts grey tin, the reference for Sn, about 0.1 eV per atom too far below white tin, the metal (against the real difference in Mehl et al., arXiv:2010.07168). So a metal's formation energy can be about 0.1 eV too high for each Sn atom, as our fit to measured intermetallics also finds, with a wide scatter. That changes its energy above the hull only where elemental Sn is a competing phase."], "values": {"formation_energy_eV_per_atom": -0.373, "energy_above_hull_meV_per_atom": 52, "cohesive_energy_eV_per_atom": 3.44, "band_gap_eV": 0.0, "states_at_fermi_level_per_eV_per_atom": 0.37, "unenhanced_sommerfeld_coefficient_mJ_per_K2_per_mol_of_atoms": 0.86, "density_g_per_cm3": 7.1, "volume_Å3_per_atom": 25.56, "magnetic_order": "none", "formation_energy_with_spin_orbit_eV_per_atom": -0.374, "band_gap_with_spin_orbit_eV": 0.0, "states_at_fermi_level_with_spin_orbit_per_eV_per_atom": 0.36, "dimensions_of_bonding": 3, "is_polar": false, "nearest_neighbours_Å": {"Ag–Sn": 2.73, "Cu–Sn": 2.73, "Ba–Sn": 3.68}, "neighbours": {"Ba": "8 Sn at 3.68 Å, 4 Cu at 3.69 Å and 4 Ag at 3.69 Å [2 more Sn at 4.15 Å]", "Cu": "4 Sn at 2.73 Å, 4 Ag at 3.37 Å and 4 Ba at 3.69 Å", "Ag": "4 Sn at 2.73 Å, 4 Cu at 3.37 Å and 4 Ba at 3.69 Å", "Sn": "2 Cu at 2.73 Å, 2 Ag at 2.73 Å, 1 Sn at 2.94 Å and 4 Ba at 3.68 Å [1 more Ba at 4.15 Å]"}, "lowest_mixture_of_other_formulas": [{"formula": "BaAg2Sn2", "space_group": "I4/mmm", "share_of_atoms": 0.5, "formation_energy_eV_per_atom": -0.432, "structure_is_from": "the Materials Project"}, {"formula": "BaSn2", "space_group": "P-3m1", "share_of_atoms": 0.3, "formation_energy_eV_per_atom": -0.696, "structure_is_from": "the Materials Project"}, {"formula": "Cu", "share_of_atoms": 0.2}], "energy_above_that_mixture_meV_per_atom": 52}, "structure": {"cell": {"a": 4.768, "c": 11.242}, "sites": [["Ba", "2a", 0, 0, 0], ["Cu", "2c", 0, 0.5, 0.25], ["Ag", "2d", 0, 0.5, 0.75], ["Sn", "4e", 0, 0, 0.3691]], "relaxed_in": "r²SCAN", "before_relaxation": {"source": "a calculated one from the Alexandria database", "space_group": "I-4m2", "cell": {"a": 4.83, "c": 11.281}, "sites": [["Ba", "2a", 0, 0, 0], ["Cu", "2c", 0, 0.5, 0.25], ["Ag", "2d", 0, 0.5, 0.75], ["Sn", "4e", 0, 0, 0.3689]]}}, "notes_on_the_results": {"notes": ["No lower state came from starting with parallel spins."]}, "run_times": {"relaxation_and_ground_state": ["The learned potential PET-MAD, first guess at the structure, which DFT may not use (5 atoms): 13 s on 4 vCPUs (AMD EPYC).", "r²SCAN single point, 5 runs (5 atoms): from 6 s (256 k-points, light settings) to 14 s (256 k-points, spin-polarised, light settings) on 4 vCPUs (AMD EPYC), summing to 58 s.", "r²SCAN relaxation (5 atoms, 288 k-points, 4 steps): 12 s on 4 vCPUs (AMD EPYC).", "r²SCAN relaxation (5 atoms, 864 k-points, 4 steps): 8 s on 16 vCPUs (AMD EPYC).", "r²SCAN single point with band energies (5 atoms, 400 k-points, bands at 153 k-points): 18 s on 4 vCPUs (AMD EPYC).", "r²SCAN single point with density of states (5 atoms, 147 k-points, 1,176-point k-mesh for the density of states): 16 s on 4 vCPUs (AMD EPYC).", "r²SCAN+SOC single point with density of states (5 atoms, 147 k-points, 1,176-point k-mesh for the density of states): 17 s on 16 vCPUs (AMD EPYC).", "Together these used 14 vCPU-minutes."]}}